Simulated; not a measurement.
{"formula": "ZrIr4Zn2Ge", "space_group": "P4/mmm", "property": "optical response and colour of a metal", "method": {"name": "r²SCAN", "program": "dft", "known_error": "In our tests on 21 metals, its reflectance near 633 nm missed the measured one by 4 percentage points in the median, but by 19 to 28 in copper, TiN and AuAl₂, and in an earlier test by 38 in VN."}, "notes": ["The spectrum is that of independent particles, without local fields or spin–orbit coupling. The free electrons' damping isn't calculated, but taken as 0.1 eV. The transitions between bands are smeared by 0.1 eV, and their lifetimes, which would smooth peaks and dips, are left out.", "A reflectance is a flat surface's at normal incidence, and the colour is that of its mirror reflection in daylight. They and ε are means over polarisations. The film is free-standing and has that mean ε, and the sunlight is AM1.5G. The sphere is far smaller than the wavelength, and a value for a range is a mean over photon energy. The dip is the lowest clear local minimum from 390 to 750 nm, and its place is only rough.", "The lowest plasmon is taken as the first energy at which ε₁ rises through zero with an ε₂ under 2, or under 5 if that zero is sharp. The strongest peak of energy loss can lie far higher. Over 8 eV ε₁ often grazes zero, so the plasmon can be many eV wide, and another zero could have counted. Its energy hasn't been tested against measurement."], "structure": {"cell": {"a": 4.19, "c": 6.676}, "sites": [["Zr", "1a", 0, 0, 0], ["Ir", "4i", 0, 0.5, 0.2705], ["Zn", "1b", 0, 0, 0.5], ["Zn", "1c", 0.5, 0.5, 0], ["Ge", "1d", 0.5, 0.5, 0.5]], "relaxed_in": "r²SCAN", "starting_structure": "a calculated one from the Open Quantum Materials Database"}, "values": {"unscreened_plasma_energy_of_free_electrons_eV": 3.82, "least_unscreened_plasma_energy_over_polarisations_eV": 3.58, "polarisation_of_plasmon_and_onset": "along c", "lowest_plasmon_eV": 19.97, "interband_onset_eV": null, "reflectance_percent": {"450 nm": 53, "550 nm": 47, "633 nm": 50, "650 nm": 51}, "permittivity_at_633_nm": {"ε1": 4.6, "ε2": 18}, "dip_in_reflectance": {"wavelength_nm": 530, "reflectance_percent": 47}, "interband_ε2": {"0.5 eV": 44, "0.75 eV": 58, "1 eV": 33, "1.25 eV": 25, "1.5 eV": 25, "2 eV": 17, "3 eV": 20, "5 eV": 13}, "colour_CIELAB": {"L*": 75, "a*": 4, "b*": -5, "C*": 6}, "sunlight_absorbed_by_an_opaque_piece_percent": 45, "daylight_through_a_10_nm_film_percent": 25, "width_of_hyperbolic_range_eV": 0.0, "absorption_of_a_small_sphere_in_water_um2_per_um3": {"400 to 700 nm": 11, "700 to 1350 nm": 4.9}, "mean_interband_ε2_from_800_to_2500_nm": 37}, "ground_state": {"method": "r²SCAN", "program": "dft", "energy_above_hull_meV_per_atom": 39, "magnetic_order": "none"}, "notes_on_the_results": {"notes": ["The free electrons' plasma energy is 3.82 eV (3.6 across c and 4.3 along c). The plasmon is given for light polarised along c, where the crystal conducts best. That polarisation's ε₁ first rises through zero at 0.49 eV, but with an ε₂ of 79 that is too damped to count as a plasmon. The lowest zero that is sharp, or has little loss, is the plasmon at 19.97 eV.", "Up to 8 eV, the mean ε₂ of the transitions between bands has local peaks of 62 at 0.7 eV and 24 at 2.8 eV. For light polarised along c, the ε₂ of the transitions between bands is already over 1 at 0.3 eV, the lowest energy that is looked at, so no onset is given. A clear window, in which it stays under 1 just above the plasmon, is looked for only where the plasmon lies under 5 eV.", "At 633 nm, by axis, ε is 9.0 + 17i across c and −4.2 + 20i along c. Depending on the polarisation, it reflects 46% across c and 58% along c, a contrast of 12 points.", "The absorption of a small sphere of it in water has no strong, clear peak between 0.5 and 5 eV, but rises to 38 μm² per μm³ by 5 eV. The sphere's plasmon needs ε₁ near −3.5 and a small ε₂.", "From 1.51 eV to 2.17 eV, ε₁ is negative for one polarisation and positive for another, and that is the widest of several such stretches. But to count as hyperbolic it has to be larger in size than ε₂ in both, and no such range is 0.05 eV wide. Within that stretch it comes nearest at 1.80 eV, where ε is 8.8 + 19i across c and −6.9 + 25i along c."]}, "run_times": {"this_property": ["r²SCAN single point with independent-particle optics (8 atoms, 512 k-points, 123 bands, k·p interpolation between the k-points): 98 s on 4 vCPUs (AMD EPYC)."]}}